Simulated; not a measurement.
{"formula": "La2MnIr4P3", "space_group": "P-4m2", "property": "magnetic moments under pressure", "method": {"name": "r²SCAN, from cells of slightly less and more volume with the shape and atoms relaxed, at 0 K", "program": "dft", "known_error": "In our tests of r²SCAN on three strongly magnetic metals, the net moment's fall with pressure was within 12% of the measured one in two of them, but three times too small in YFe₂, and in 29 crystals whose d ln m/d ln V was 1 or more, another meta-GGA found no magnetic order in half, and typically differed by a factor of two in the rest."}, "notes": ["The values leave out spin–orbit coupling.", "The remaining notes are on the crystal's structure and ground state.", "r²SCAN can give a metal moments that are too large, or that the real one lacks, and can choose the wrong order."], "structure": {"cell": {"a": 4.142, "c": 10.003}, "sites": [["La", "2g", 0, 0.5, 0.2482], ["Mn", "1a", 0, 0, 0], ["Ir", "1c", 0.5, 0.5, 0.5], ["Ir", "1d", 0, 0, 0.5], ["Ir", "2g", 0, 0.5, 0.8712], ["P", "1b", 0.5, 0.5, 0], ["P", "2g", 0, 0.5, 0.6354]], "relaxed_in": "r²SCAN", "starting_structure": "a calculated one from the Alexandria database"}, "values": {"log_moment_slope_with_log_volume": 0.9, "hydrostatic_bulk_modulus_GPa": 179}, "ground_state": {"method": "r²SCAN", "program": "dft", "energy_above_hull_meV_per_atom": 60, "magnetic_order": "antiferromagnetic"}, "notes_on_the_results": {"notes": ["With 2% less and more volume (steps of 0.02 in ln V), and the shape and atoms relaxed, in the same magnetic order, the pressure changes by +3.75 and −3.41 GPa, which is a bulk modulus of 179 GPa. Each 1% of volume changes a by 0.34% and c by 0.32%.", "The integral of the spin density's size, which is 0.43 μB per atom, changes by −1.83% when squeezed and by +1.77% when stretched, so d ln m/d ln V is 0.90."]}, "run_times": {"this_property": ["r²SCAN relaxation in a fixed cell, 5 runs (20 atoms, 294 k-points, spin-polarised): from 48 s (2 steps) to 3.7 min (4 steps) on 16 vCPUs, summing to 8.2 min."]}}